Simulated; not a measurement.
{"formula": "NiRuSe4", "space_group": "P2_1/c", "property": "Raman spectrum", "method": {"name": "harmonic modes at Γ, from force constants by displacements in r²SCAN", "program": "The DFT code, with our own scripts for the modes and their symmetries", "known_error": "In our tests on 11 magnets with a gap, ten of them with a U, half of 62 measured Raman lines were met within 1.2%, and nine in ten within 3.8%."}, "notes": ["Only a few kinds of bond are examined in naming a mode's motion, so it may also stretch others.", "Scattering by magnons is left out.", "The k-points can move a metal's low modes far: in our tests a denser mesh raised one by half in one metal, and made a large imaginary one real in another.", "The remaining notes are on the crystal's structure and ground state.", "r²SCAN's large moments can open a gap in a chalcogenide or pnictide of Fe, Co or Ni that is really a metal, as FeSe is, though a real gap may also be over twice as wide.", "r²SCAN can choose the wrong magnetic order, or give one to a crystal that really has none."], "values": {"lines_allowed_by_symmetry": 12, "strongest_line_cm-1": null, "strongest_line_percent_of_area": null, "strongest_line_efficiency_1e-9_per_cm_per_sr": null, "total_efficiency_1e-9_per_cm_per_sr": null, "lines": [{"frequency_cm-1": 164, "symmetry": "Ag", "kinetic_energy_and_motion": "Se 100%"}, {"frequency_cm-1": 171, "symmetry": "Bg", "kinetic_energy_and_motion": "Se 100%"}, {"frequency_cm-1": 185, "symmetry": "Ag", "kinetic_energy_and_motion": "Se 100%"}, {"frequency_cm-1": 190, "symmetry": "Bg", "kinetic_energy_and_motion": "Se 100%"}, {"frequency_cm-1": 198, "symmetry": "Bg", "kinetic_energy_and_motion": "Se 100%; stretches Ru–Se"}, {"frequency_cm-1": 211, "symmetry": "Ag", "kinetic_energy_and_motion": "Se 100%; stretches Ru–Se"}, {"frequency_cm-1": 212, "symmetry": "Ag", "kinetic_energy_and_motion": "Se 100%"}, {"frequency_cm-1": 225, "symmetry": "Ag", "kinetic_energy_and_motion": "Se 100%; stretches Se–Se"}, {"frequency_cm-1": 237, "symmetry": "Bg", "kinetic_energy_and_motion": "Se 100%; stretches Ru–Se"}, {"frequency_cm-1": 248, "symmetry": "Bg", "kinetic_energy_and_motion": "Se 100%; stretches Se–Se"}, {"frequency_cm-1": 252, "symmetry": "Ag", "kinetic_energy_and_motion": "Se 100%; stretches Se–Se"}, {"frequency_cm-1": 254, "symmetry": "Bg", "kinetic_energy_and_motion": "Se 100%; stretches Se–Se"}], "optical_modes_by_where_symmetry_allows_them": {"Raman": "6Ag + 6Bg", "infrared": "11Au + 10Bu"}}, "structure": {"cell": {"a": 6.002, "b": 6.006, "c": 6.004, "beta": 90.21}, "sites": [["Ni", "2a", 0, 0, 0], ["Ru", "2d", 0.5, 0, 0.5], ["Se", "4e", 0.1194, 0.115, 0.3866], ["Se", "4e", 0.3871, 0.6204, 0.3789]], "relaxed_in": "r²SCAN", "starting_structure": "a calculated one, made by putting other elements into a structure from the Materials Project or the Crystallography Open Database and relaxing it with the learned potential PET-OMat"}, "ground_state": {"method": "r²SCAN", "program": "dft", "energy_above_hull_meV_per_atom": 8, "magnetic_order": "antiferromagnetic"}, "notes_on_the_results": {"notes": ["The lines' areas aren't calculated. The DFT code gives a magnet's only in a GGA, and in PBEsol without a U this one has no gap, or almost none.", "A separate calculation of its harmonic spectrum, by frozen waves, found no imaginary mode at its own wavevectors."]}, "run_times": {"this_property": ["r²SCAN finite-difference Γ-point phonons with their ground state (12 atoms, 392 k-points, spin-polarised): 80 min on 16 vCPUs (Intel Xeon).", "PBEsol single point (12 atoms, 48 k-points, spin-polarised): 12 s on 4 vCPUs (AMD EPYC).", "Together these used 21 vCPU-hours."]}}